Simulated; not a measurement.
{"formula": "Ca3Mg2Pd3", "space_group": "P6_3/mcm", "property": "electric field gradients and quadrupole couplings", "method": {"name": "r²SCAN", "program": "our DFT code", "known_error": "In our tests on 74 crystals, 83 quadrupole couplings of various elements lay typically 10% from the measured ones, and within 25% four times in five, though small ones can be far off."}, "notes": ["The gradients are for atoms at rest. Vzz is the tensor's principal value of largest size. A coupling is the size of eQVzz/h, for the isotope's tabulated quadrupole moment Q (Stone, IAEA, INDC(NDS)-0833, 2021).", "The gradient at Pd is what is left of large parts that cancel. In our repeats of gradients over 0.3 × 10²¹ V/m² that passed our other checks, our DFT code's and VASP's sizes differed by over a quarter at 3 of 36 sites of Pd and 12 of 55 of Pt."], "caution": "Some of these results are doubtful; see the notes after them.", "values": {"sites": {"Ca": {"Vzz_1e21_V_per_m2": -1.07, "asymmetry": 0.42, "isotope": "43Ca", "quadrupole_coupling_size_MHz": 1.05, "highest_NQR_line_MHz": 0.222}, "Mg": {"Vzz_1e21_V_per_m2": -0.09, "asymmetry": 0.0, "Vzz_axis": "along c (towards a neighbouring Mg)", "isotope": "25Mg", "quadrupole_coupling_size_MHz": 0.426, "highest_NQR_line_MHz": 0.128}, "Pd": {"Vzz_1e21_V_per_m2": 7.34, "asymmetry": 0.43, "isotope": "105Pd", "quadrupole_coupling_size_MHz": 117, "highest_NQR_line_MHz": 34.0}}}, "structure": {"cell": {"a": 8.408, "c": 5.849}, "sites": [["Ca", "6g", 0.2675, 0, 0.25], ["Mg", "4d", "1/3", "2/3", 0], ["Pd", "6g", 0.5967, 0, 0.25]], "relaxed_in": "r²SCAN", "starting_structure": "a calculated one from the Alexandria database"}, "ground_state": {"method": "r²SCAN", "program": "our DFT code", "energy_above_hull_meV_per_atom": 54, "magnetic_order": "none"}, "notes_on_the_results": {"notes": ["At Mg, a coarser mesh of k-points changes the gradient by 45%.", "At Ca and Pd, a coarser mesh of k-points may change the gradient by up to a quarter, or by 0.04 × 10²¹ V/m² where it is small."]}, "run_times": {"this_property": ["Our DFT code, r²SCAN single point with electric field gradients (16 atoms, 704 k-points): 18 s on 16 vCPUs (Intel Xeon).", "Our DFT code, r²SCAN single point with electric field gradients (16 atoms, 324 k-points): 46 s on 4 vCPUs (Intel Xeon).", "Together these used 7.9 vCPU-minutes."]}}